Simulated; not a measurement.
{"formula": "Ni3MnSe6", "space_group": "R3", "property": "magnetic ground state among collinear orders", "method": {"name": "r²SCAN", "program": "dft", "known_error": "On metals of V to Ni other than oxides and halides in our tests, it told rightly whether a magnet has a net moment or is an antiferromagnet in 82 of 96, made strong magnets' net moments 14% too large on average, and gave moments to 13 of 22 that have no magnetic order. Its competing phases and elements may have used any of our builds. Put on one zero, their energies agreed within 0.13 meV per atom in nine of ten, but about one magnetic run in fifty ended in another state."}, "notes": ["The moments are spins alone, and a site's is that within a sphere whose radius is about 0.4 of its atom's shortest bond.", "A label such as Ni1 counts that element's sites, in the structure's order.", "Plain r²SCAN's moments in the antiferromagnetic metals that we tested were about right where the measured ones are large, but 1 to 2 μB too high where those are about 2 μB or less. Plain r²SCAN also gives moments, small or large, to many metals that have no magnetic order.", "Without a U, r²SCAN can turn an insulating sulfide or selenide with moments into a metal, as r²SCAN did GaV₄S₈ in our tests, though most such metals had no gap in HSE06 either."], "caution": "Some of these results are doubtful; see the notes after them.", "values": {"magnetic_order": "antiferromagnetic", "kind_of_order_is_decided_in_this_method": false, "net_moment_μB_per_formula_unit": 0.0, "site_moments_μB": {"Ni1": [0.47, -0.47], "Ni2": [0.73, -0.73], "Ni3": [0.72, -0.72], "Mn": [3.47, -3.47], "Se1": [0.08, -0.08, 0.04, -0.04, 0.0], "Se2": [0.08, -0.08, 0.04, -0.04]}, "list_of_orders": [{"order": "parallel spins on Ni2 and Mn with Ni3 opposed (0.8 μB on only 2/3 of the Ni)", "energy_meV_per_magnetic_atom": 0}, {"order": "the ground state's order (spins opposed in 1/3 of the Mn–Ni2 pairs at 4.48 Å and 2/3 at 4.54 Å)", "energy_meV_per_magnetic_atom": 1.0}, {"order": "spins opposed in all of the Mn–Ni2 pairs at 4.48 Å and none at 4.54 Å", "energy_meV_per_magnetic_atom": 5.4}, {"order": "spins opposed in 2/3 of the Mn–Ni2 pairs at 4.48 Å and 1/3 at 4.54 Å", "energy_meV_per_magnetic_atom": 5.8}]}, "structure": {"cell": {"a": 6.207, "c": 16.355}, "sites": [["Ni", "3a", 0, 0, 0], ["Ni", "3a", 0, 0, 0.1917], ["Ni", "3a", 0, 0, 0.5013], ["Mn", "3a", 0, 0, 0.6912], ["Se", "9b", 0.0041, 0.6883, 0.5946], ["Se", "9b", 0.0092, 0.3092, 0.0964]], "relaxed_in": "r²SCAN", "starting_structure": "a calculated one from the Alexandria database"}, "ground_state": {"method": "r²SCAN", "program": "dft", "energy_above_hull_meV_per_atom": 81}, "notes_on_the_results": {"notes": ["By their coarse meshes of k-points, the list's energies can be several meV off.", "The magnetic order is undecided, since the lowest states are too close to rank with confidence. One of them has a net moment of 3.2 μB per formula unit, and the values are for another. Spins are opposed in all of the Mn–Ni3 pairs at 3.11 Å and in 2/3 of the Ni2–Ni3 pairs at 3.60 Å. The spins form alternating (101) layers, 1.0 to 2.6 Å apart.", "This is the lowest state found from 36 collinear starts. The list's distances and energies, per magnetic atom, are from rougher runs with fewer k-points, on the structure relaxed from parallel spins. With the two compared states relaxed and with the full k-points, this state lies 3.3 meV per magnetic atom below the state whose large Ni and Mn spins are parallel. The list leaves out further states, from +15.4 up. The atoms that count as magnetic here are 2/3 of the Ni and all of the Mn.", "By our own fit to the orders' energies, the couplings compete. So a non-collinear order, which this search leaves out, may be lower on the undistorted crystal, although this order's distortion can make up for that.", "In its magnetic order, a distortion strains the crystal by up to 0.3% and shifts atoms by up to 0.03 Å, which is averaged out in the structure that is given. Before that averaging, Ni2 has 6 Se at 2.43 to 2.47 Å; Mn has 6 Se at 2.48 to 2.52 Å."]}}